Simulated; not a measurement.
{"formula": "Fe5CoPt2", "space_group": "I4/mmm", "property": "Bader charges", "method": {"name": "r²SCAN, with Bader's analysis of the density", "program": "our DFT code", "known_error": "In our tests on over 100 crystals, our DFT code's and VASP's mean charges of an element differed by 0.01 e in the median, and by about 0.3 e at most, in perchlorates, where our DFT code's match a calculation with all the electrons."}, "notes": ["Sites are numbered by element in the order of the structure's list, and are given only where an element's atoms differ by 0.05 e or more.", "A Bader charge is not an oxidation state: in a salt it's usually smaller, and in an alloy it also counts how the atoms share the space.", "Our own script averages the atoms' charges, and gives any maximum of the density on a bond between two like atoms of a non-metal or metalloid to those atoms.", "Electrons between the atoms, as in an electride, count as an atom's unless the density has a maximum there.", "The values leave out spin–orbit coupling.", "The remaining notes are on the crystal's structure and ground state.", "r²SCAN puts the magnetic metals Cr, Fe and Co too low in energy beside many of their compounds, so one that has been made can seem unstable, most of all where that element is among its competing phases.", "r²SCAN can give a metal moments that are too large, or that the real one lacks, and can choose the wrong order."], "values": {"mean_charges_e": {"Fe": 0.49, "Co": 0.03, "Pt": -1.24}, "charges_of_unlike_sites_e": {"Fe1": 0.27, "Fe2": 0.54}, "mean_basin_volumes_Å3": {"Fe": 10.8, "Co": 12.0, "Pt": 18.9}}, "structure": {"cell": {"a": 5.639, "c": 6.543}, "sites": [["Fe", "2a", 0, 0, 0], ["Fe", "8f", 0.25, 0.25, 0.25], ["Co", "2b", 0, 0, 0.5], ["Pt", "4c", 0, 0.5, 0]], "relaxed_in": "r²SCAN", "starting_structure": "a calculated one from the Alexandria database"}, "ground_state": {"method": "r²SCAN", "program": "our DFT code", "energy_above_hull_meV_per_atom": 55, "magnetic_order": "ferromagnetic"}, "repeats": [{"of": "Bader's analysis", "report": ["The program critic2 divided VASP's r²SCAN density of our DFT code's structure among the atoms by Bader's method.", "Bader charges, in e, as each element's mean: Fe +0.48, Co +0.02 and Pt −1.21.", "Where an element's atoms differ, their charges by site are: Fe1 +0.26 and Fe2 +0.54."]}], "run_times": {"this_property": ["Our DFT code, r²SCAN single point with Bader charges (8 atoms, 10×10×10 k-mesh, spin-polarised): 1.9 min on 4 vCPUs (Intel Xeon)."]}}